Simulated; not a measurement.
{"formula": "Ti3O5", "space_group": "C2/m", "property": "refractive index and optical absorption", "method": {"name": "r²SCAN+U by independent particles, moved to HSE06's gap, without excitons, local fields, phonons or spin–orbit coupling", "program": "dft", "known_error": "We have no test on magnets, and in our tests on 54 other crystals with direct gaps over 1.2 eV, it missed the refractive index measured below the gap by 3% on average."}, "notes": ["HSE06 can hold up moments and open a false gap in a compound that is really a metal, as many with one d electron or a mixed valence are.", "The onsets share the error of HSE06's gap. In our tests on seven magnetic oxides of Ti or V, HSE06's gap was 0.9 to 2.2 eV wider than the measured one.", "The remaining notes are on the crystal's structure and ground state.", "r²SCAN+U can choose the wrong magnetic order, or give one to a crystal that really has none.", "A U can give moments to a compound with one d electron that really has none, as it does the metal SrVO₃, and VO₂, whose ions really pair."], "caution": "Some of these results are doubtful; see the notes after them.", "values": {"refractive_index_at_long_wavelengths": 2.47, "electronic_permittivity": 6.11, "refractive_index_at_589_nm": 3.01, "refractive_index_at_589_nm_by_polarisation": {"along b": 2.36, "at 29° from a": 2.99, "at 31° from c": 3.69}, "birefringence_at_long_wavelengths": 0.29, "birefringence_at_589_nm": 1.329, "abbe_number": null, "onset_of_direct_absorption_at_1_per_μm_eV": 1.57, "onset_above_band_gap_eV": 0.23, "onset_of_direct_absorption_at_10_per_μm_eV": 1.98, "direct_absorption_at_589_nm_per_μm": 19, "efficiency_of_an_ideal_solar_cell_0.5_μm_thick_by_direct_absorption_percent": 26.6}, "measured": ["Measured: refractive index 2.19 (at 589 nm, least principal value).", "Measured: refractive index 2.32 (at 589 nm, greatest principal value)."], "structure": {"cell": {"a": 9.949, "b": 3.808, "c": 9.506, "beta": 91.58}, "sites": [["Ti", "4i", 0.0605, 0, 0.3579], ["Ti", "4i", 0.1336, 0, 0.0479], ["Ti", "4i", 0.2144, 0, 0.7318], ["O", "4i", 0.0465, 0, 0.8462], ["O", "4i", 0.1249, 0, 0.5631], ["O", "4i", 0.2467, 0, 0.2435], ["O", "4i", 0.3187, 0, 0.9384], ["O", "4i", 0.3991, 0, 0.6583]], "relaxed_in": "r²SCAN+U (U = 1.4 eV on Ti)", "starting_structure": "a measured one from the Crystallography Open Database"}, "ground_state": {"method": "r²SCAN+U", "program": "dft", "energy_above_hull_meV_per_atom": null, "magnetic_order": "antiferromagnetic"}, "notes_on_the_results": {"notes": ["Every transition is moved up by 0.69 eV, which makes the least direct gap 1.34 eV, as in HSE06. That is also its band gap.", "The transition across r²SCAN+U's least direct gap, at Γ, is forbidden or nearly so: its Kane energy 2|p|²/m is under 0.01 eV. No transition at that point up to 3.0 eV higher has a mean Kane energy of 1 eV.", "Some polarisation reaches 1 per μm at 1.50 eV, and at 1.70 eV all of them do, a spread of 0.21 eV.", "Up to 8 eV, the mean ε₂, smoothed, has peaks of 5.9 at 2.2 eV, 2.1 at 4.1 eV and 6.7 at 5.6 eV.", "Light of 589 nm lies above the direct gap, so the index there is the real part of a complex one, which we haven't tested and which can change fast with the wavelength. The mean index doesn't rise from 656 nm to 486, where it is 3.04 and 1.98, so it has no Abbe number.", "The mean indices, the absorption, its onsets and the efficiency are from n and k averaged over the three principal polarisations, whose permittivities are the eigenvalues of the complex tensor. The electronic permittivity is the mean of those eigenvalues in the static limit, and so needn't be the mean index squared. At 589 nm the three polarisations have indices of 2.36, 2.99 and 3.69, and coefficients 4πk/λ of 6.6, 12 and 38 per μm. The onsets that are given for single polarisations are for linear ones, which needn't be these. Where the polarisations differ much, a real film or powder can be far from their mean, depending on its grains' size and orientation.", "Sunlight (AM1.5G) offers 35.0 mA/cm² above the band gap of 1.34 eV, of which a film 500 nm thick on a mirror, with no reflection at its front, absorbs 27.8. With only the radiative loss of a perfect absorber with that gap, a film's efficiency would be 26.6%. That is as uncertain as the absorption near the edge.", "The shift exceeds the gap that it corrects, so the strength of the absorption near the edge is uncertain. Where that absorption is strong, the index is uncertain too, even at long wavelengths. In a magnet one shift for all transitions is crude, and those within an ion's own shell, which colour many such crystals, are missing."]}, "run_times": {"this_property": ["HSE06 single point (16 atoms, 60 k-points, spin-polarised): 8.3 min on 16 vCPUs (AMD EPYC).", "r²SCAN+U single point with independent-particle optics, 2 runs (16 atoms, 240 k-points, spin-polarised): 57 s (1 k-point for the optics, 51 empty bands) and 7.2 min (73 empty bands) on 16 vCPUs (AMD EPYC).", "Together these used 4.4 vCPU-hours."]}}